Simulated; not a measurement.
{"formula": "K2CeUN4", "space_group": "P2/m", "property": "refractive index and optical absorption", "method": {"name": "r²SCAN with spin–orbit coupling, by independent particles, with the shift that would give HSE06's gap without the coupling, and without excitons, local fields or phonons", "program": "dft", "known_error": "In our tests it missed 15 measured gaps of compounds of Tl, Pb or Bi by 0.4 eV on average, mostly too low, and eight refractive indices were 4% too high."}, "notes": ["Each transition is smeared by 0.1 eV, which limits how well an onset is placed.", "The remaining notes are on the crystal's structure and ground state.", "In our tests against measurement, r²SCAN bound U₂N₃ too strongly, by 0.12 to 0.15 eV per atom, though it had UN's formation energy right.", "The gap in r²SCAN is typically 20 to 30% too narrow, by our tests.", "With spin–orbit coupling a gap in r²SCAN is usually too narrow, so it needn't be nearer the real one than the gap without."], "values": {"refractive_index_at_long_wavelengths": 2.42, "electronic_permittivity": 5.83, "refractive_index_at_589_nm": 2.57, "refractive_index_at_589_nm_by_polarisation": {"nearly perpendicular to the ab plane": 2.17, "along b": 2.7, "at 4° from a": 2.8}, "birefringence_at_long_wavelengths": 0.519, "birefringence_at_589_nm": 0.636, "abbe_number": null, "onset_of_direct_absorption_at_1_per_μm_eV": 2.89, "onset_above_band_gap_eV": 0.44, "onset_of_direct_absorption_at_10_per_μm_eV": 3.25, "direct_absorption_at_589_nm_per_μm": 0, "efficiency_of_an_ideal_solar_cell_0.5_μm_thick_by_direct_absorption_percent": 5.7}, "structure": {"cell": {"a": 6.127, "b": 3.595, "c": 6.648, "beta": 107.46}, "sites": [["K", "1a", 0, 0, 0], ["K", "1e", 0.5, 0.5, 0], ["Ce", "1f", 0, 0.5, 0.5], ["U", "1g", 0.5, 0, 0.5], ["N", "2m", 0.2513, 0, 0.6606], ["N", "2n", 0.2931, 0.5, 0.3365]], "relaxed_in": "r²SCAN", "starting_structure": "a calculated one from the Alexandria database"}, "ground_state": {"method": "r²SCAN", "program": "dft", "energy_above_hull_meV_per_atom": 0, "magnetic_order": "none"}, "notes_on_the_results": {"notes": ["Every transition is moved up by 1.44 eV, which without the coupling would make the least direct gap 2.83 eV, as in HSE06. The coupling narrows r²SCAN's least direct gap by 0.21 eV, to 1.18 eV, which the shift makes 2.62 eV. It narrows r²SCAN's band gap by 0.20 eV, and the same change turns the 2.65 eV in HSE06 into 2.46 eV.", "Some polarisation reaches 1 per μm at 2.84 eV, and at 3.09 eV all of them do, a spread of 0.26 eV. The first polarisation lies along b and the last perpendicular to the ab plane, 90° apart.", "Up to 10 eV, the mean ε₂, smoothed by 0.1 eV, has a peak of 6.8 at 4.8 eV.", "The mean index rises by 0.1560 from 656 to 486 nm, for an Abbe number of 10.1, which doesn't count, since the crystal absorbs at or near those wavelengths.", "Sunlight (AM1.5G) offers 6.8 mA/cm² above the band gap of 2.46 eV, of which a film 500 nm thick on a mirror, with no reflection at its front, absorbs 2.9 by direct transitions. With only the radiative loss of a perfect absorber with that gap, a film's efficiency would be 5.7%. That is as uncertain as the absorption near the edge.", "Without the coupling, by the same functional and shift, absorption would reach 1 per μm at 3.19 eV, which is 0.54 eV above its band gap of 2.65 eV; the spread between polarisations would be 0.13 eV; the index at 589 nm would be 2.57; the Abbe number would be 11.3; a film's efficiency would be 2.9%.", "With an empty 5f shell, the real absorption can begin far under HSE06's gap. UO₃'s begins about 1 eV under it (Wei et al., Chem. Sci. 16, 6744, 2025), and uranyl salts absorb from 2.5 eV (Skrodzki et al., Sci. Rep. 8, 11629, 2018), though our HSE06 gives UO₂F₂ a gap of 5.0 eV. The shift exceeds the unshifted direct gap with the coupling, so the strength of the absorption near the edge is uncertain. r²SCAN misplaces the f levels of Ce and uranium, so the transitions from or to them are unreliable.", "HSE06's own gap with the coupling is 2.31 eV, where this spectrum takes 2.46."]}, "run_times": {"this_property": ["r²SCAN single point (8 atoms, 72 k-points): 9 s on 4 vCPUs (Intel Xeon).", "HSE06 single point with band energies (8 atoms, 120 k-points, bands at 6 k-points): 4.2 min on 16 vCPUs (AMD EPYC).", "r²SCAN+SOC single point with band energies (8 atoms, 72 k-points, with a search for the band edges over many further k-points): 12 s on 16 vCPUs (Intel Xeon).", "r²SCAN+SOC single point with independent-particle optics (8 atoms, 180 k-points, 4,860-point k-mesh for the optics, 106 empty bands): 21 min on 32 vCPUs (Intel Xeon).", "r²SCAN single point with independent-particle optics (8 atoms, 180 k-points, 4,860-point k-mesh for the optics, 85 bands): 67 s on 16 vCPUs (Intel Xeon).", "r²SCAN single point with independent-particle optics (8 atoms, 120 k-points, 60-point k-mesh for the optics, 85 bands, k·p interpolation between the k-points): 61 s on 4 vCPUs (Intel Xeon).", "Together these used 13 vCPU-hours."]}}